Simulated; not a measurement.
{"formula": "Pt2B", "space_group": "P6_3/mmc", "property": "electron–phonon coupling and superconductivity", "method": {"name": "An attempt at harmonic phonons and their coupling to the electrons by linear response in PBEsol, with spin–orbit coupling", "program": "dft", "known_error": "In our tests on 11 heavy superconductors it gave 0.4 to 3.4 times the measured transition temperatures, and typically 0.8 times."}, "notes": ["The second relaxation has no spin–orbit coupling.", "It's in PBEsol since the DFT code's linear response in r²SCAN doesn't take spin–orbit coupling.", "The remaining notes are on the crystal's structure and ground state.", "A real form can lie above another if it is made at high pressure or temperature. DFT can also misrank two forms, as r²SCAN puts rutile above anatase, and hcp Co above bcc."], "caution": "The crystal's structure or ground state is in some doubt; see the notes after the results.", "values": {"electron_phonon_coupling_lambda": null, "superconducting_temperature_K": null}, "structure": {"cell": {"a": 2.928, "c": 10.333}, "sites": [["Pt", "4f", "1/3", "2/3", 0.6162], ["B", "2c", "1/3", "2/3", 0.25]], "relaxed_in": "r²SCAN", "starting_structure": "a calculated one from the Materials Project"}, "ground_state": {"method": "r²SCAN", "program": "dft", "energy_above_hull_meV_per_atom": 91, "magnetic_order": "none"}, "notes_on_the_results": {"notes": ["No value is given. Its phonons are real at the calculated wavevectors but come out imaginary between them, as they do in a crystal that is nearly unstable, or on a mesh that is too coarse. One such is 1.0i meV, at q = (0.06, 0.06, 0.17) in the reciprocal axes of the cell that is given, which may be a real instability or the interpolation's fault. There were 3 runs, in which the phonons' mesh, the k-points and the Fermi surface's mesh stood for supercells of the following widths. At 12, 35 and 81 Å, some phonons came out imaginary between the calculated wavevectors. At 14, 29 and 116 Å, the same happened. At 17, 35 and 104 Å, the same happened. No larger mesh was tried, by our limits on a calculation's memory and time. For the linear response, the crystal was first relaxed again in PBEsol, where its volume is 1.9% smaller.", "The remaining notes are on the crystal's structure and ground state.", "The crystal lies 91 meV per atom above another structure of this formula, one built by analogy with a form of Pd₂B, in space group Pnnm."]}, "run_times": {"this_property": ["PBEsol single point, 2 runs (6 atoms): 4 s (192 k-points) and 8 s (1,445 k-points) on 4 vCPUs (AMD EPYC).", "PBEsol relaxation (6 atoms, 676 k-points, 6 steps): 8 s on 4 vCPUs (AMD EPYC).", "PBEsol+SOC DFPT electron–phonon coupling with its ground state, Boltzmann resistivity and Eliashberg equations, stopped early after an imaginary phonon, 3 runs (6 atoms): from 47 min (400 k-points, 50-point q-mesh) to 9.1 h (576 k-points, 72-point q-mesh) on 60 vCPUs (Intel Xeon), summing to 11 h.", "Together these used 686 vCPU-hours."]}}